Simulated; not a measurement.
{"formula": "Ag3Ga(PO4)2", "space_group": "C2/m", "property": "dielectric response", "method": {"name": "r²SCAN perturbation theory, at 0 K", "program": "dft"}, "notes": ["The indices and the reflectance, at normal incidence, hold well below the gap and above the vibrations, and the polarisability is by Clausius and Mossotti's relation. A single permittivity is a mean over directions, and the single index and the reflectance follow from the mean electronic permittivity. The principal indices are listed lowest first, and the birefringence is their spread.", "Tensors have x along a and y in the plane of a and b, and a Born tensor is that of the atom at its site's listed position, with a row for each direction of the field. An element's sites are numbered in the structure's order.", "The listed frequencies are harmonic, at Γ and transverse, with each degenerate set given once, and a negative one is imaginary. Stability away from Γ wasn't calculated.", "The remaining notes are on the crystal's structure and ground state.", "r²SCAN puts Cu's and Ag's filled d levels too high, so such a compound's gap is typically 0.8 to 1.5 eV too narrow, and can close."], "caution": "Some of these results are doubtful; see the notes after them.", "structure": {"cell": {"a": 8.454, "b": 5.277, "c": 7.443, "beta": 95.47}, "sites": [["Ag", "2a", 0, 0, 0], ["Ag", "4i", 0.3493, 0, 0.8403], ["Ga", "2c", 0, 0, 0.5], ["P", "4i", 0.3351, 0, 0.3042], ["O", "4i", 0.2215, 0, 0.4496], ["O", "4i", 0.2455, 0, 0.1132], ["O", "8j", 0.055, 0.2632, 0.6851]], "relaxed_in": "r²SCAN", "starting_structure": "a calculated one, made by putting other elements into a structure from the Materials Project or the Crystallography Open Database and relaxing it with the learned potential PET-OMat"}, "values": {"static_permittivity": null, "electronic_permittivity": 3.71, "ionic_permittivity": null, "refractive_index": 1.93, "principal_refractive_indices": [1.903, 1.934, 1.945], "birefringence": 0.042, "reflectance_below_the_gap": 0.1, "electronic_polarisability_Å3_per_formula_unit": 18.7, "static_permittivity_tensor": null, "electronic_permittivity_tensor": [[3.77, 0, -0.05], [0, 3.74, 0], [-0.05, 0, 3.64]], "born_charges_e": [{"site": "Ag1", "mean": 1.25, "tensor": [[1.54, 0, 0.04], [0, 0.86, 0], [0.12, 0, 1.36]]}, {"site": "Ag2", "mean": 1.38, "tensor": [[1.41, 0, -0.38], [0, 1.35, 0], [-0.27, 0, 1.38]]}, {"site": "Ga", "mean": 3.75, "tensor": [[3.7, 0, 0.33], [0, 3.77, 0], [-0.29, 0, 3.76]]}, {"site": "P", "mean": 3.67, "tensor": [[3.73, 0, 0.07], [0, 3.61, 0], [0.06, 0, 3.68]]}, {"site": "O1", "mean": -1.85, "tensor": [[-2.35, 0, 0.73], [0, -1.16, 0], [0.83, 0, -2.04]]}, {"site": "O2", "mean": -1.8, "tensor": [[-1.72, 0, -0.48], [0, -1.36, 0], [-0.45, 0, -2.32]]}, {"site": "O3", "mean": -1.95, "tensor": [[-1.84, -0.6, -0.07], [-0.59, -2.38, -0.24], [-0.05, -0.35, -1.63]]}], "infrared_active_frequencies_cm-1": [36, 47, 65, 73, 103, 136, 176, 220, 244, 244, 285, 328, 436, 457, 516, 531, 617, 964, 964, 976, 1111], "permittivity_that_each_adds": null, "other_optical_frequencies_cm-1": [-73, 37, 66, 100, 185, 195, 238, 249, 357, 437, 441, 520, 540, 613, 937, 977, 1002, 1114], "highest_polar_longitudinal_frequency_cm-1": 1187}, "ground_state": {"method": "r²SCAN", "program": "dft", "energy_above_hull_meV_per_atom": 14, "magnetic_order": "none"}, "notes_on_the_results": {"notes": ["The static permittivity is too unsure to count as a result. A vibration at Γ is imaginary, at 73i cm⁻¹, so in r²SCAN the crystal would distort, unless zero-point motion or heat holds it. The ions' response holds only at a minimum. Moving the atoms along the vibration at 73i cm⁻¹ would lower the space group to P-1. As calculated, the static permittivity would be 21.1 along b, and from 9.12 to 14.2 in the plane of a and c, with a mean of 14.8.", "The lowest optical vibration's kinetic energy is 97% O, and the highest one's 63% O and 37% P.", "By site, the lowest vibration's kinetic energy is 79% O3 and 18% O2.", "The structure's symmetry forbids piezoelectricity."], "on_the_method": {"known_error": "In our tests against measurements, in r²SCAN, electronic permittivities under 5, in transition metals' compounds, were typically 10% off (4 crystals)."}}, "run_times": {"this_property": ["r²SCAN DFPT Γ-point phonons, permittivity and Born charges with their ground state (14 atoms, 96 k-points, further k-points of its own for the field's response): 43 s on 16 vCPUs (AMD EPYC)."]}}